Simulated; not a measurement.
{"formula": "AgScP2Se6", "space_group": "P-31c", "property": "point defect", "of": {"defect": "As on Se's site"}, "method": {"name": "r²SCAN+rVV10 supercell at one k-point, searched from several starting structures in PBEsol, corrected for its size, and set against HSE06's band edges", "program": "VASP 6.6.1, with our DFT code for the band edges and the permittivity, and pydefect 0.10.1 for the correction", "known_error": "Twenty-four acceptors' levels were 0.26 eV from measured ones on average, and mostly too deep; formation energies were 0.5 eV off for Schottky and Frenkel pairs, nearly all in halides, and a like calculation of neutral oxygen vacancies was 0.8 eV off."}, "notes": ["Charges from +1 to −1 were calculated, in a supercell of 60 atoms whose images lie 11.2 Å apart. There, at one mean-value k-point, away from Γ, VASP relaxed nine defect structures with PBEsol, and then, with r²SCAN+rVV10, the best at each charge that the defect held. A relaxation stops, often at its first step in the second functional, once it is predicted to gain under 4 meV more in the first or 8 meV in the second, and that gain is counted. One that runs out of steps may have up to 50 meV left. The size correction (after Kumagai and Oba) uses a static permittivity of 6.2 to 14.7 by axis.", "Only the nearest neighbours are listed, so longer bonds may be left out.", "The remaining notes are on the crystal's structure and ground state.", "r²SCAN+rVV10 puts Cu's and Ag's filled d levels too high, so such a compound's gap is typically 0.6 to 1.1 eV too narrow, and can close."], "caution": "Some of these results are doubtful; see the notes after them.", "values": {"host_band_gap_eV": 2.39, "stable_charges": [0, -1], "further_charges_may_be_stable": true, "transition_levels": [{"charges": "0/-1", "above_valence_band_eV": 0.85, "below_conduction_band_eV": 1.53}], "formation_energy_with_fermi_level_at_valence_band_top_eV": {"0": 1.26, "-1": 2.11}, "formation_energy_with_fermi_level_in_mid_gap_eV": 0.92, "growth_for_these_energies": {"favours_the_defect": "most", "chemical_potentials_from_elements_at_0_K_eV": {"As": 0.0, "Se": -0.27}, "in_equilibrium_with": ["elemental As", "solid Ag₃P₁₁ from the Materials Project", "solid Sc₂Se₃ from the Materials Project", "solid AgScSe₂ from the Materials Project"]}, "unpaired_electrons": {"0": 1, "-1": 0}, "capture_of_a_carrier": {"charge_before": 0, "captures": "electron", "zero_phonon_line_eV": 1.53, "relaxation_energy_eV": 0.34, "mean_phonon_energy_meV": 26, "huang_rhys_factor": 13.1, "classical_barrier_to_nonradiative_capture_eV": 1.06, "emission_peak_if_radiative_eV": 1.19, "emission_width_at_300_K_eV": 0.32}}, "structure": {"cell": {"a": 6.465, "c": 13.42}, "sites": [["Ag", "2c", "1/3", "2/3", 0.25], ["Sc", "2a", 0, 0, 0.25], ["P", "4f", "1/3", "2/3", 0.6668], ["Se", "12i", 0.0212, 0.3308, 0.6194]], "relaxed_in": "r²SCAN+rVV10", "starting_structure": "a calculated one from the Materials Project"}, "ground_state": {"method": "r²SCAN+rVV10", "program": "our DFT code", "energy_above_hull_meV_per_atom": 0, "magnetic_order": "none"}, "notes_on_the_results": {"notes": ["Aligned by the mean electrostatic potential, HSE06's valence-band top lies 0.34 eV below r²SCAN+rVV10's, and its conduction-band bottom 0.32 eV above r²SCAN+rVV10's, whose gap is 1.73 eV with the supercell's settings. Unless it is said below, a deep level stays put while those edges move, so its depth changes by that edge's shift.", "It isn't clear whether one of its orbitals shifts with a band edge from r²SCAN to HSE06, which leaves its donor level (between 2.06 and 2.39 eV below the conduction-band bottom) unsettled.", "At a charge of −1, it has 1 P at 2.21 Å, 1 Ag at 2.61 Å and 1 Sc at 2.68 Å, where Se had 1 P at 2.19 Å and 1 Sc at 2.72 Å. At a charge of 0, with one unpaired electron and 55% of the atoms' spin on one As and one Ag, it has 1 P at 2.25 Å and 1 Ag at 2.73 Å, where Se had 1 P at 2.19 Å and 1 Ag at 2.89 Å. At a charge of +1, it has 1 P at 2.29 Å and 1 Ag at 2.67 Å, where Se had 1 P at 2.19 Å.", "At a charge of 0 the defect can capture an electron from the conduction-band bottom, which frees 1.53 eV. The atoms then move, by 5.2 amu^½ Å in mass-weighted distance, and give 0.34 eV to phonons, so the emission peaks at 1.19 eV. Of that relaxation, 0.09 eV is the correction for the cell's size, mostly for the ions' polarisation beyond it. The motion and its forces are only those within the cell. By the forces that set off that motion, the phonons' mean energy is 26 meV, and so the Huang–Rhys factor is 13. That makes the band 0.22 eV wide at half its height in the cold, and 0.32 eV at 300 K. The two states' parabolas cross 1.1 eV up, which is the classical barrier to capture without light. Any error in HSE06's gap passes into these energies. Stiff modes rule the phonons' mean energy, so the Huang–Rhys factor is a lower bound. The electron is taken from its band's edge, though by this method it first traps itself in this crystal, by perhaps 0.15 eV, which would lower the zero-phonon line by as much. In our tests in GaN, this method's emission peaks were 0.15 to 0.9 eV too low.", "The energy at a charge of +1 turns on whether one of its orbitals shifts with a band edge from r²SCAN to HSE06, so neither that nor its levels are settled. Whether a charge more positive than 0 is stable isn't known, since that turns on an energy that this method can't give.", "These numbers aren't settled, and are only for information. With the Fermi level at the valence-band top, the formation energy came out at 0.93 eV at a charge of +1. Counted from the valence-band top, the runs put the level (+1/0) at 0.33 eV.", "With the Fermi level less than 0.27 eV below the conduction-band bottom its energy is below zero, so it would form until it had pushed the Fermi level back."]}, "run_times": {"this_property": ["Our DFT code, r²SCAN single point, 2 runs (20 atoms): 22 s (32 k-points) and 36 s (108 k-points) on 4 vCPUs (AMD EPYC).", "Our DFT code, r²SCAN single point with band energies, 3 runs (20 atoms, 32 k-points): from 12 s (bands at 40 k-points) to 18 s (bands at 45 k-points) on 16 vCPUs (AMD EPYC), summing to 43 s.", "Our DFT code, r²SCAN single point with band energies (20 atoms, 48 k-points, bands at 4 k-points): 37 s on 4 vCPUs (AMD EPYC).", "Our DFT code, HSE06 single point with band energies (20 atoms, 32 k-points, bands at 3 k-points): 3.2 min on 16 vCPUs (AMD EPYC).", "Our DFT code, r²SCAN DFPT Γ-point phonons, permittivity and Born charges with their ground state (20 atoms, 48 k-points, further k-points of its own for the field's response): 2.1 min on 16 vCPUs (AMD EPYC).", "pydefect, finite-size charge corrections, 10 runs: 2 to 3 s each on 4 vCPUs, summing to 24 s.", "Its runs, timed or not, include those on the perfect crystal, and any on an element, but not those behind its hull of competing phases."]}}